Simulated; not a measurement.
{"subject": "Diffusion of one W adatom on Mo(110) with Ag in a quarter of its top layer", "series": ["Adatoms on Mo(110) with Ag in a quarter of its top layer, in which the adatom changes", "W adatoms on Mo(110), with a solute in a quarter of its top layer, in which the solute changes"], "substrate": "The cell has Ag₄Mo₆₀ and one adatom, in 10.89 × 10.89 Å at 109°, and is 22.2 Å high. It was cut from the bcc crystal (a = 3.143 Å in r²SCAN+rVV10), with close-packed rows along x, and its lowest 32 atoms are held. The added element's arrangement is a chosen model, p(2×2), and wasn't compared with others, such as mixed, clustered or misfitted ones. The clean slab was relaxed in each semilocal method, also from one random shake, which found nothing lower by over 0.02 eV. No other reconstruction was tried, whatever the real face does.", "method": {"r²SCAN+rVV10": "Plane-wave PAW in the DFT code, with a cutoff of 450 eV (the middle of a smooth one), 3 × 3 k-points centred on Γ, Gaussian smearing of 0.15 eV extrapolated to zero, and a dipole correction. Spin is collinear, with a free moment. Each site and saddle is converged to 0.03 eV/Å on DFT's own forces, and each saddle's DFT curvature along its path is negative or nearly zero, unless a doubt says otherwise. Forces had an SCF tolerance of 1e-6 eV an atom, which is looser than the default. Each energy had the default, and the program's search for lower electronic states.", "PBEsol": "Converged in the same way at its own lattice constant (-0.4%), with a cutoff of 420 eV. Its points began at r²SCAN+rVV10's, and it had no search of its own for other sites or paths.", "RPBE": "Converged in the same way at its own lattice constant (+1.0%), with a cutoff of 420 eV. Its points began at r²SCAN+rVV10's, and it had no search of its own for other sites or paths.", "search": "The learned potential PET-MAD-S v1.6.0 and then PET-OMat-S v1.0.0, corrected to this case's 38 r²SCAN+rVV10 points, proposed the structures. From 14 unlike places it found 2 sites and traced 5 paths between sites, and 2 exchanges with one surface atom, of which DFT followed the lowest if it came within about 0.6 eV of the hops. Every energy here is DFT's, but which sites a saddle joins, and the stability of each point in other directions, rest on that corrected potential.", "left_out": "The energies have no zero-point or thermal part, and no spin–orbit coupling. The cell is neutral, and the surface has no defects but those named."}, "known_errors": ["No measurement on a strained, capped, alloyed or partly covered metal was compared. Against 87 measured barriers on flat faces, mostly of metals, r²SCAN+rVV10's median error is 26% (0.08 eV), more often too high than too low, which misses our mark of 20%. Between cases that share an adatom or a substrate and differ by over 0.1 eV, it has the right order in 169 of 186 pairs, with a mean error of 47% of the mean difference. The measurements have errors too, and those of different laboratories sometimes differ severalfold. On the 67 that all three have, the median errors are 25% in r²SCAN+rVV10, 26% in PBEsol and 19% in RPBE.", "Against 26 measured adsorption energies of metal atoms, nearly all on metals, r²SCAN+rVV10's median error is 26% (0.53 eV; always guessing the measured median gives 15%), and it binds too strongly in 21. That misses our mark of 10%.", "A harder search from other starts, begun on another potential, was made for 24 random cases of this sort. It changed none of 31 barriers by over 0.03 eV, and 2 more had a value in only one of the searches. Rearranged structures are only met by chance, and it met one over 0.1 eV below the usual search's lowest in 1 of those cases. In one its lowest site was 1.6 eV (20%) higher.", "In 15 random cases on flat metals, two more layers with a finer k-mesh and more vacuum changed barriers by a mean of 0.01 eV (2% of their mean size) and at most 0.03 eV, and adsorption energies by a mean of 0.04 eV (1% or less of their mean size) and at most 0.14 eV. In 1 case the larger cell gave no barrier. In one more the two cells' lowest sites were unlike structures, 2.8 eV apart.", "In 11 random cases on flat metals, a wider cell changed barriers by a mean of 0.01 eV (3% of their mean size) and at most 0.07 eV, and adsorption energies by a mean of 0.04 eV (1% of their mean size) and at most 0.11 eV. In one more the two cells' lowest sites were unlike structures, 1.1 eV apart."], "meanings": "An adsorption energy is from the clean slab and the free atom, and is negative where the atom binds. A barrier for hopping is the highest saddle on the lowest route that was found from the adatom's lowest site to a copy of it, less that site's energy. A structure counts as rearranged, and not as a site, if an atom of the slab has left its place, or if the adatom lies over 2 Å below where it would touch the slab from above (by covalent radii). In an exchange the adatom takes a surface atom's place, and that atom becomes the adatom. Its barrier also counts from the lowest site.", "doubts": ["Some of these results are doubtful; see the notes after them."], "energies_eV": {"barrier for hopping, in the easiest direction": {"r²SCAN+rVV10": 1.709, "PBEsol": 1.704, "RPBE": 1.445}, "barrier for exchange with a surface atom": {"r²SCAN+rVV10": 1.726, "PBEsol": 1.791, "RPBE": 1.41}, "adsorption energy": {"r²SCAN+rVV10": -6.513, "PBEsol": -7.395, "RPBE": -6.094}, "energy after an exchange, from the adatom's lowest site": {"r²SCAN+rVV10": -2.412}, "adsorption energy in the rearranged structure": {"r²SCAN+rVV10": -8.925}}, "agreement_between_methods": ["The barrier for hopping spans 0.264 eV among these 3 methods, or 16% of their mean size.", "The adsorption energy spans 1.301 eV among these 3 methods, or 20% of their mean size.", "Of the easiest hop and exchange, the easiest hop is lower in PBEsol, while exchange is lower in RPBE, while the two lie within 0.02 eV in r²SCAN+rVV10.", "They agree on the sign of each energy that more than one of them gives."], "rates_per_second": {"about": "At 25, 100, 250 and 400 °C, for crossing one copy of that saddle from the site that its barrier counts from, by transition-state theory with no tunnelling or recrossing. Every method takes r²SCAN+rVV10's prefactors, which treat the adatom alone, on a held slab, as a quantum harmonic oscillator. The prefactors haven't been checked against measurements, and an error of 0.1 eV in a barrier changes a rate 49-fold at 25 °C and 5.6-fold at 400 °C.", "hopping, in the easiest direction": {"prefactor": "2.5e12, 2.4e12, 2.4e12, 2.4e12 (from vibrations of 2.5, 2.9 and 5.5 THz at the site, and 3.2 and 5.0 THz across the saddle)", "r²SCAN+rVV10": "3.2e-17, 2.0e-11, 8.4e-5, 3.9e-1", "PBEsol": "3.9e-17, 2.4e-11, 9.4e-5, 4.3e-1", "RPBE": "9.2e-13, 7.5e-8, 2.9e-2, 3.7e1", "fastest_over_slowest": "2.9e4, 3.7e3, 3.5e2, 95"}, "exchange with a surface atom": {"prefactor": "2.5e12, 2.4e12, 2.4e12, 2.4e12 (assumed to be that for hopping in the easiest direction, so these rates may be tenfold off or more)", "r²SCAN+rVV10": "1.6e-17, 1.2e-11, 5.8e-5, 2.9e-1", "PBEsol": "1.3e-18, 1.6e-12, 1.4e-5, 9.5e-2", "RPBE": "3.6e-12, 2.2e-7, 6.4e-2, 6.8e1", "fastest_over_slowest": "2.8e6, 1.4e5, 4.7e3, 7.1e2"}}, "routes_in_r²SCAN+rVV10": {"barrier for hopping, in the easiest direction": "Routes of this height span the whole plane. On the corrected potential one of them has 2 moves, of 2.3 and 3.2 Å, and advances by (-5.5, 0.0) Å.", "barrier for exchange with a surface atom": "On the corrected potential the Ag atom that is pushed out ends 5.3 Å from where the adatom was."}, "sites_and_saddles_in_r²SCAN+rVV10": {"lowest site": {"place": "0.4 Å from a threefold site", "nearest_neighbours_A": "2 Mo at 2.39, 1 Mo at 2.60", "height_over_the_clean_slab's_outermost_atom_A": 1.32, "most_displaced_atom_of_the_slab": "Ag, by 0.23 Å", "adatom's_Bader_charge_e": -0.1, "adatom's_Hirshfeld_moment_muB": 0.0, "change_in_the_work_function_eV": -0.32, "atoms_around_the_adatom_A": "W 0.00 0.00 0.00; Mo 1.22 1.03 -1.78; Mo -0.56 -1.50 -1.78; Mo -1.59 1.12 -1.73; Ag 2.14 -1.51 -1.09; Ag -3.31 -1.50 -1.31; Ag 0.32 3.62 -1.31; Mo 0.35 -0.24 -3.91"}, "saddle of the hop": {"energy_over_the_lowest_site_eV": 1.709, "nearest_neighbours_A": "1 Mo at 2.30, 1 Mo at 2.43", "height_over_the_clean_slab's_outermost_atom_A": 1.18, "most_displaced_atom_of_the_slab": "Ag, by 1.53 Å, with its neighbours 1 Mo at 2.69, 1 Mo at 2.74, 1 Mo at 2.92, 1 Mo at 2.94 Å", "adatom's_Bader_charge_e": 0.0, "adatom's_Hirshfeld_moment_muB": 0.0, "change_in_the_work_function_eV": -0.35, "adatom's_rough_share_of_the_motion_along_the_path": 0.7, "atoms_around_the_adatom_A": "W 0.00 0.00 0.00; Mo -0.24 1.60 -1.63; Mo -1.57 -1.06 -1.53; Ag 1.10 -2.20 -1.17; Mo 2.44 1.42 -1.60; Ag -1.48 3.24 0.10; Mo -2.98 1.37 -1.55; Mo -1.10 0.15 -3.78; Mo 3.53 -0.95 -1.63; Mo 1.57 0.15 -3.69"}, "saddle of the exchange": {"energy_over_the_lowest_site_eV": 1.726, "nearest_neighbours_A": "2 Mo at 2.34", "height_over_the_clean_slab's_outermost_atom_A": 1.2, "most_displaced_atom_of_the_slab": "Ag, by 2.18 Å, with its neighbours 2 Mo at 2.75, 1 W at 2.76 Å", "adatom's_Bader_charge_e": 0.06, "adatom's_Hirshfeld_moment_muB": 0.78, "cell's_moment_muB": 0.74, "change_in_the_work_function_eV": -0.28, "adatom's_rough_share_of_the_motion_along_the_path": 0.58, "atoms_around_the_adatom_A": "W 0.00 0.00 0.00; Mo -1.47 -0.79 -1.65; Mo 0.26 1.65 -1.64; Ag 2.22 -1.57 0.49; Mo -2.56 1.81 -1.59; Mo -0.69 -3.33 -1.61; Mo 2.91 1.77 -1.61; Mo -0.69 0.49 -3.81; Mo 1.94 -3.22 -1.70; Mo 3.69 -0.75 -1.70"}, "end of the exchange": {"energy_over_the_lowest_site_eV": -2.412, "nearest_neighbours_A": "2 Mo at 2.61, 2 Mo at 2.62, 2 Mo at 2.72, 2 Mo at 3.09", "height_over_the_clean_slab's_outermost_atom_A": -0.36, "most_displaced_atom_of_the_slab": "Ag, by 3.20 Å, with its neighbours 2 Mo at 2.77, 1 Mo at 2.85 Å", "place": "in the place of the atom that it pushed out", "adatom's_Bader_charge_e": -0.13, "adatom's_Hirshfeld_moment_muB": 0.0, "change_in_the_work_function_eV": -0.24, "atoms_around_the_adatom_A": "W 0.00 0.00 0.00; Mo 0.78 -2.49 -0.08; Mo 2.61 0.10 -0.08; Mo -2.62 -0.05 -0.08; Mo -0.83 2.49 -0.08; Mo 0.91 1.29 -2.22; Mo -0.91 -1.29 -2.22; Mo 1.79 -1.27 -2.18; Mo -1.79 1.26 -2.19; Mo 1.84 2.58 -0.06; Mo -1.82 -2.59 -0.06; Ag 2.19 -1.55 2.11"}, "other site 1": {"energy_over_the_lowest_site_eV": 0.639, "place": "0.3 Å from a long bridge (the lattice's own site)", "nearest_neighbours_A": "1 Mo at 2.37, 2 Mo at 2.55, 1 Ag at 2.59", "height_over_the_clean_slab's_outermost_atom_A": 1.24, "most_displaced_atom_of_the_slab": "Ag, by 0.54 Å", "adatom's_Bader_charge_e": -0.06, "adatom's_Hirshfeld_moment_muB": 0.0, "change_in_the_work_function_eV": -0.32, "atoms_around_the_adatom_A": "W 0.00 0.00 0.00; Mo -0.92 -1.30 -1.75; Mo 1.83 -0.80 -1.58; Mo -1.37 1.46 -1.58; Ag 1.36 1.93 -1.06; Mo 0.16 0.23 -3.82; Mo 0.18 -3.73 -1.70; Mo -3.58 -1.08 -1.70"}, "rearranged structure": {"energy_over_the_lowest_site_eV": -2.412, "nearest_neighbours_A": "1 Mo at 2.59, 1 Mo at 2.61, 1 Mo at 2.63, 1 Mo at 2.65, 1 Mo at 2.67, 1 Ag at 2.83, 1 Mo at 3.00, 1 Mo at 3.11", "height_over_the_clean_slab's_outermost_atom_A": -0.45, "most_displaced_atom_of_the_slab": "Mo, by 2.81 Å, with its neighbours 1 Mo at 2.56, 1 Mo at 2.63, 1 Mo at 2.64, 1 Mo at 2.66, 1 Mo at 2.68, 1 Ag at 2.75, 1 Ag at 2.85, 1 Mo at 2.99 Å", "adatom's_Bader_charge_e": -0.1, "adatom's_Hirshfeld_moment_muB": 0.0, "change_in_the_work_function_eV": -0.24, "atoms_around_the_adatom_A": "W 0.00 0.00 0.00; Mo -2.59 -0.11 0.01; Mo 0.93 1.23 -2.10; Mo -0.86 2.48 0.10; Mo -0.83 -1.39 -2.10; Mo 2.67 -0.06 -0.02; Ag 0.97 -2.64 0.38; Mo -1.76 1.19 -2.12; Mo 1.86 -1.34 -2.10; Mo 1.85 2.53 0.01; Mo -1.87 -2.65 0.00"}}, "clean_surface": {"work_function_eV": {"r²SCAN+rVV10": 4.73, "PBEsol": 4.72, "RPBE": 4.46}, "top_layer's_d_band_centre_from_the_Fermi_level_eV": {"r²SCAN+rVV10": {"Ag": -4.48, "Mo": -0.18}}}, "free_atom": {"moment_muB": {"r²SCAN+rVV10": 6.0, "PBEsol": 6.0, "RPBE": 6.0}, "note": "Each is that method's lowest state, while the real atom has 4 unpaired electrons (by ASE's table)."}, "notes_on_the_results": {"doubts": ["The search met a structure in which the atom has gone beneath the surface, or displaced or reacted with its atoms, and which is 2.41 eV lower in r²SCAN+rVV10. So any barriers are those of a metastable adatom, and the barrier to that structure, which wasn't calculated, may be lower."]}, "run_times": ["r²SCAN+rVV10 relaxation of a bulk metal in the DFT code (1 atoms): 9 s on 8 vCPUs (AMD EPYC).", "r²SCAN+rVV10 relaxation of a clean slab (64 atoms): 427 s on 16 vCPUs (AMD EPYC).", "search for sites and paths on the learned potential PET-MAD-S v1.6.0 (65 atoms): 1,110 s on 8 vCPUs (AMD EPYC).", "r²SCAN+rVV10 single points that steer the search in the DFT code, 13 runs (65 atoms): 144 to 606 s each on 16 vCPUs (AMD EPYC 9755, Intel Xeon 6975P-C, Intel Xeon Platinum 8488C).", "search for sites and paths on the learned potential PET-OMat-S v1.0.0, corrected to the DFT points so far (65 atoms): 207 s on 16 vCPUs (Intel Xeon).", "search for sites and paths on the learned potential PET-OMat-S v1.0.0, corrected to the DFT points so far, 2 runs (65 atoms): 141 to 186 s each on 8 vCPUs (AMD EPYC, Intel Xeon).", "r²SCAN+rVV10 points that settle a minimum, and its search for lower states, in the DFT code, 4 runs (65 atoms): 530 to 847 s each on 16 vCPUs (AMD EPYC, Intel Xeon).", "r²SCAN+rVV10 points that settle a saddle, and its search for lower states, in the DFT code, 2 runs (65 atoms): 607 to 1,042 s each on 16 vCPUs (AMD EPYC).", "r²SCAN+rVV10 single point of a clean slab, with the search for lower states, in the DFT code (64 atoms): 507 s on 16 vCPUs (AMD EPYC).", "r²SCAN+rVV10 states of a free atom in the DFT code (1 atoms): 31 s on 8 vCPUs (AMD EPYC).", "r²SCAN+rVV10 single points for the adatom's vibrations in the DFT code, 2 runs (65 atoms): 273 to 333 s each on 16 vCPUs (AMD EPYC 9755, Intel Xeon).", "PBEsol relaxation of a bulk metal in the DFT code (1 atoms): 7 s on 8 vCPUs (AMD EPYC).", "PBEsol relaxation of a clean slab, 2 runs (64 atoms): 31 to 368 s each on 16 vCPUs (AMD EPYC).", "PBEsol single point of a clean slab, with the search for lower states, in the DFT code (64 atoms): 303 s on 16 vCPUs (AMD EPYC).", "PBEsol states of a free atom in the DFT code (1 atoms): 13 s on 8 vCPUs (AMD EPYC).", "PBEsol points that settle a minimum, and its search for lower states, in the DFT code (65 atoms): 301 s on 16 vCPUs (Intel Xeon).", "PBEsol points that settle a saddle, and its search for lower states, in the DFT code, 2 runs (65 atoms): 349 to 542 s each on 16 vCPUs (AMD EPYC, Intel Xeon).", "RPBE relaxation of a bulk metal in the DFT code (1 atoms): 7 s on 8 vCPUs (AMD EPYC).", "RPBE relaxation of a clean slab, 2 runs (64 atoms): 35 to 305 s each on 16 vCPUs (AMD EPYC).", "RPBE single point of a clean slab, with the search for lower states, in the DFT code (64 atoms): 312 s on 16 vCPUs (AMD EPYC).", "RPBE states of a free atom in the DFT code (1 atoms): 13 s on 8 vCPUs (AMD EPYC).", "RPBE points that settle a minimum, and its search for lower states, in the DFT code (65 atoms): 379 s on 16 vCPUs (AMD EPYC).", "RPBE points that settle a saddle, and its search for lower states, in the DFT code, 2 runs (65 atoms): 553 to 592 s each on 16 vCPUs (AMD EPYC)."]}